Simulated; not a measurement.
{"material": "amorphous Ta₅₄Mg₃₇Hf₉ oxide", "nominal_atomic_percent": {"Hf": 3.1, "Mg": 12.76, "O": 65.52, "Ta": 18.62}, "how_its_cells_were_made": "The learned potential PET-MAD-S 1.6 cooled 6 melts of about 97 atoms (starting temperature 4200 to 4400 K) at 92 to 97 K/ps, with its pressure corrected to DFT's, to 45% of their starting temperature, and then to 300 K in a few ps. VASP, in r²SCAN+rVV10 without spin, then relaxed each glass's atoms and volume at 0 K. Springs kept the hot anions from pairing. So fast a quench leaves more disorder than a real glass has, and the composition may really crystallise or unmix.", "cell": "Number 1 of 6. One cell's values scatter about the glass's.", "atoms_in_the_cell": {"Hf": 3, "Mg": 13, "O": 64, "Ta": 18}, "structure": {"method": "A learned potential's quench, last relaxed in r²SCAN+rVV10 by our DFT code.", "cubic_cell_side_angstrom": 10.756, "positions_angstrom": {"Hf": [[7.5, 6.26, 2.8], [5.77, 8.88, 4.15], [5.03, 5.22, 4.48]], "Mg": [[4.31, 9.62, 9.87], [10.24, 5.72, 3.78], [7.48, 10.16, 9.88], [7.29, 5.44, 7.09], [10.58, 7.77, 1.17], [3.71, 1.99, 4.28], [6.18, 3.94, 1.08], [9.22, 0.78, 5.89], [9.45, 5.28, 0.29], [5.06, 1.86, 9.5], [2.55, 9.81, 3.06], [2.11, 4.55, 3.03], [7.7, 9.17, 1.72]], "O": [[3.07, 6.32, 9.04], [2.66, 7.27, 6.44], [7.66, 9.13, 8.15], [4.14, 0.51, 2.72], [3.73, 8.28, 0.45], [2.27, 5.68, 1.1], [9.65, 3.76, 9.59], [6.67, 10.75, 0.86], [6.76, 2.83, 10.08], [2.98, 1.34, 6.03], [5.39, 7.67, 9.21], [6.34, 7.56, 1.59], [7.37, 2.45, 2.27], [8.5, 7.0, 6.92], [10.2, 0.87, 3.32], [9.58, 1.95, 1.14], [4.0, 8.51, 3.21], [7.53, 5.35, 0.78], [10.11, 6.9, 10.19], [6.56, 4.3, 5.59], [1.71, 0.32, 1.85], [6.77, 10.41, 3.36], [9.44, 9.64, 5.78], [3.8, 3.73, 5.36], [3.6, 5.84, 3.21], [2.54, 3.13, 0.28], [1.54, 10.36, 7.7], [4.8, 10.07, 5.61], [1.22, 4.7, 9.54], [1.77, 2.3, 8.07], [10.07, 9.39, 8.98], [2.08, 4.59, 7.11], [5.17, 2.21, 7.17], [4.96, 2.37, 1.22], [9.69, 9.59, 1.32], [10.42, 4.79, 6.88], [2.0, 9.77, 4.89], [5.79, 0.01, 8.94], [3.65, 0.64, 10.46], [2.63, 2.71, 2.86], [6.84, 8.66, 5.87], [4.91, 5.38, 0.09], [9.54, 6.39, 2.05], [0.61, 0.74, 10.34], [7.72, 6.17, 9.07], [0.11, 7.22, 7.71], [6.14, 4.71, 2.94], [10.62, 7.32, 5.08], [3.97, 3.6, 8.9], [7.29, 0.66, 6.59], [5.7, 1.96, 4.28], [7.98, 8.28, 3.51], [8.41, 2.25, 4.86], [10.1, 1.79, 7.56], [7.83, 8.3, 10.52], [8.47, 5.99, 4.53], [4.06, 9.18, 7.76], [1.53, 8.16, 2.16], [5.22, 6.04, 6.86], [1.22, 5.32, 4.58], [5.94, 6.91, 4.24], [10.16, 3.91, 2.98], [8.76, 0.78, 9.4], [7.73, 3.27, 7.48]], "Ta": [[3.11, 1.66, 1.25], [6.29, 9.96, 7.23], [3.09, 4.85, 10.3], [8.28, 2.58, 9.1], [9.24, 7.63, 8.68], [6.03, 1.04, 2.3], [2.9, 10.23, 6.34], [0.99, 6.24, 6.25], [6.55, 6.82, 10.52], [0.47, 3.73, 8.18], [3.32, 3.07, 7.13], [10.61, 0.42, 1.43], [6.6, 2.48, 5.85], [8.8, 7.98, 5.28], [0.04, 0.29, 8.66], [9.12, 2.44, 3.06], [4.09, 7.16, 7.77], [3.18, 7.32, 1.9]]}}, "density": {"method": "The volume that VASP's r²SCAN+rVV10 gave after the learned potential's quench.", "known_error": "It was 4% from the measured density (root mean square) in 45 oxide glasses and dense films.", "g_per_cm3": 6.85}, "thermal_conductivity": {"method": "Calculated by the harmonic theory of Allen and Feldman, in r²SCAN+rVV10 without spin, by our plane-wave PAW DFT code. That relaxed the cell's atoms again at its volume, to 0.003 eV/Å, and found its force constants by perturbation theory, at 500 eV and Γ. They were interpolated to 4×4×4 wavevectors, with the long-ranged forces of the Born charges. A mode's diffusivity sums its couplings to the others by the heat flux, and we gave that sum's delta function a Gaussian's standard deviation of 1.2 meV, which is four spacings of the lower half of the modes. The modes have Bose–Einstein statistics, and the structure is frozen at every temperature. Anharmonicity, the long free paths of sound waves, any electrons' heat and a film's interfaces are left out.", "known_error": "It usually reads low, and it failed its check on films. For about 55 bulk oxide glasses at room temperature, it gave a median 0.8 of the measured value, and 0.65 to 1.1 for eight in ten. About a quarter of those were measured as diffusivities, which we multiplied by our own heat capacities. For 19 oxide and nitride films the median was 0.8 too, but that range was 0.5 to 1.6, and it predicted the changes between one laboratory's films no better than assuming none. In–Zn and In–Ga–Zn oxides read 0.45 to 0.75, and no oxide of Hf or Zr could be checked. Other temperatures are nearly unchecked, and the cold values can be much lower still, as Si₃N₄'s was at 100 K.", "cautions": ["Some of these results are doubtful; see the notes after them."], "at_300_k_w_per_m_k": 0.796, "along_x_y_and_z_at_300_k_w_per_m_k": [0.786, 0.78, 0.823], "by_temperature_w_per_m_k": {"100 K": 0.384, "150 K": 0.539, "200 K": 0.654, "250 K": 0.737, "300 K": 0.796, "400 K": 0.872, "500 K": 0.915, "600 K": 0.941}, "notes_on_the_results": {"cautions": ["In this cell, some interpolated modes away from Γ are imaginary, and are left out."]}}, "dielectric_response": {"method": "Perturbation theory in r²SCAN+rVV10 by our DFT code, on a shifted 2×2×2 mesh, with the ions' part from the harmonic modes at Γ. One soft mode can dominate that part in a cell.", "known_error": "These weren't themselves checked against measurements. In 356 oxide cells both constants were a median 2% above those of a method in VASP, whose static constant erred by about 25% against measured oxides. That one was 1.6 to 1.8 times too high for five of nine films with much La or Zr, and only 0.4 to 0.6 of the four highest measured constants, those of Nb₂O₅, SrTa₂O₆, LaLuO₃ and a bismuth borate.", "electronic_dielectric_constant": 3.92, "static_dielectric_constant": 18.4, "mean_born_charges_e": {"Hf": 4.92, "Mg": 2.25, "O": -2.28, "Ta": 5.66}}, "run_times": ["r²SCAN+rVV10 relaxation, perturbation theory with a field and Allen–Feldman sums in our DFT code (98 atoms): 574 s on 16 vCPUs (AMD EPYC)."]}